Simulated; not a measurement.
{"formula": "AgFeSe2", "space_group": "I-42d", "property": "the gap and the moments in a hybrid functional", "method": {"name": "a hybrid functional, starting from the crystal as relaxed in r²SCAN", "program": "dft", "settings": {"hybrid": "B3LYP"}, "run_in": "B3LYP", "as_run": ["The DFT code calculated the crystal as relaxed in r²SCAN, with no atom moved and in its magnetic order, in B3LYP, which has 20% exact exchange at every range, with parameters fitted to molecules."], "in_general": "Bands and any moments are made self-consistent in the hybrid from the ground state's magnetic order, with atoms held and without spin–orbit coupling. The less a crystal screens, the more exact exchange it needs. In our tests against 125 nonmagnetic solids' measured gaps, HSE06 was mostly nearer where PBE0 gave under 5 eV, which averaged 0.5 too wide. PBE0 was nearer above. Beyond 6.5 eV both fell short. The DFT code gives the levels and the moments, and our own scripts find the band edges among them."}, "notes": ["The DFT code calculated the crystal as relaxed in r²SCAN, with no atom moved and in its magnetic order, in B3LYP, which has 20% exact exchange at every range, with parameters fitted to molecules."], "structure": {"cell": {"a": 5.924, "c": 10.952}, "sites": [["Ag", "4a", 0, 0, 0], ["Fe", "4b", 0, 0, 0.5], ["Se", "8d", 0.2891, 0.25, 0.125]], "relaxed_in": "r²SCAN", "starting_structure": "a calculated one from the Alexandria database"}, "values": {"band_gap_by_B3LYP_in_eV": 1.84}, "notes_on_the_results": {"notes": ["Band gap (B3LYP): 1.84 eV, indirect, from the zone-boundary point k = (0.5, 0.5, 0) to the zone-boundary point k = (0, 0, 1). The least direct gap is 2.03 eV, at the zone-boundary point k = (0.5, 0.5, 0). r²SCAN's own gap is 0.68 eV, and its least direct gap is 0.96 eV. Here k is in the reciprocal axes of the conventional cell.", "Moments in B3LYP: Fe 3.58 (3.45 before) μB, with a net moment of 0.00 μB per formula unit."]}, "run_times": {"this_calculation": ["B3LYP single point (8 atoms, 32 k-points, spin-polarised): 23 s on 16 vCPUs (AMD EPYC).", "B3LYP single point with band energies (8 atoms, 32 k-points, bands at 5 k-points, spin-polarised): 71 s on 16 vCPUs (AMD EPYC).", "Together these used 25 vCPU-minutes."]}}